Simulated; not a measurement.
{"fragment": "HCO", "formula": "CHO", "face": "D0₂₃-ZrAl₃(110)", "about": "Part of a network of reactions for the thermal atomic layer deposition of ZrAl3 on itself. The slab was cut from the crystal at rev-vdW-DF2's lattice (a = 4.007, c = 17.296 Å), and is 8.6 Å thick, with its lowest 57% of atoms held and Al outermost. In rev-vdW-DF2 it had the lowest surface energy of 26 endings of 5 low-index faces that aren't polar, each in its smallest cell, at chemical potentials midway between those of the film's equilibria with its two neighbouring solids. In rev-vdW-DF2's tests of this slab with Cl, CO and an adatom, a finer k-mesh than the energies' moved an energy of adsorption by up to 0.03 eV (1.9%), a wider cell (where the site was the same) by 0.01 eV (0.7%), and more held layers by 0.05 eV (3.6%), where the percentages are of those energies' mean size. The film is taken to be this form of the crystal, though it may grow in another, or be amorphous.", "method": "Plane-wave PAW DFT. rev-vdW-DF2 made the structures and vibrations, from starts that learned potentials proposed, and r²SCAN+rVV10, optB88-vdW and RPBE are single points on those structures. optB88-vdW is close kin to rev-vdW-DF2, so their agreement shows little, and RPBE has no dispersion, so it binds large fragments too weakly. A star marks what is adsorbed. Each fragment is alone in its cell on a clean face, where a film that grows is crowded and rough. Energies are electronic, with no zero-point energy unless they say so. The slab is Al66Zr18, with its lowest 48 atoms held, in a cell of 1.47 nm² by 25 Å, with a dipole correction. Its k-mesh is 2×2 shifted for structures and 3×3 shifted for energies, which are extrapolated from a Gaussian smearing of 0.2 eV. Each energy had a search for lower electronic states. rev-vdW-DF2's also tested for a magnet, and the other methods have spin only where it found one. Free molecules and solids were relaxed in rev-vdW-DF2 too, in cells and meshes of their own, and each method has one cutoff for them and the slab. Atoms count as bonded within 1.22 times the sum of their covalent radii plus 0.1 Å, and hollows of different stacking aren't told apart. Wavenumbers are with the slab held still, so by the reduced mass the stretch of a bond to one of its atoms is too low, by up to about half where that atom is much the lighter.", "search": "The learned potential PET-MAD relaxed 40 starts, which were made by docking it at random sites. It then tried 16 changes to the lowest. Another learned potential relaxed 96 more starts. DFT relaxed 5 of the proposed structures.", "known_errors": ["Against 9 binding energies of H, O and small molecules on Ru, Rh and Ir, derived from measurements, the mean absolute error was 0.33 eV (29% of the mean size) in rev-vdW-DF2, 0.49 (43%) in r²SCAN+rVV10, 0.33 (29%) in optB88-vdW and 0.29 (25%) in RPBE. In rev-vdW-DF2, all of them were too strong. RPBE's error is mostly that of NH₃ and two alkanes, which it binds too weakly or not at all. In rev-vdW-DF2, 7 differences between them of over 0.2 eV (0.61 on average) were 25% off, and 100% had the right sign. So rev-vdW-DF2 missed our pass mark (0.2 eV and 25%, with differences under 50% off and 85% right in sign). Trends between faces are barely tested. No measured case had a halogen, a precursor or a large ligand, or was on Mo or a compound.", "A random 75 early fragments were searched again, about three times as hard and from another seed. In rev-vdW-DF2 that found a state over 0.1 eV lower (3% of a mean formation energy) in 6 of them, by at most 0.8 eV. The larger ones among them had had about 50 to 65 starts on PET-MAD, where later ones have 112."], "first_starts_that_became_something_else_on_PET-MAD": {"CH* + O*": 3, "CO* + H*": 2}, "formation_energy_eV": {"reaction": "CH4(g) + H2O(g) → HCO* + 2.5 H2(g)", "rev-vdW-DF2": 1.12, "r²SCAN+rVV10": 1.38, "optB88-vdW": 1.01, "RPBE": 1.86, "range": "0.85 eV, 63% of their mean size (0.37 eV without RPBE)", "signs": "agree"}, "in_rev-vdW-DF2": {"bonded": "C to 1 Al and 1 Zr; O to 1 Al and 1 Zr", "bonds_to_the_slab_Å": {"C1–Al(s)": [1.95], "C1–Zr(s)": [2.48], "O3–Al(s)": [1.86], "O3–Zr(s)": [2.37]}, "own_bonds_Å": {"C1–H2": 1.1, "C1–O3": 1.38}, "bader_charge_e": -1.69, "bader_charges_e": {"C1": -0.38, "H2": 0.02, "O3": -1.32}, "work_function_eV": {"clean": 4.21, "with_it": 4.21}, "d_band_centre_of_the_bonded_atoms_when_clean_eV": 1.24, "largest_move_of_a_slab_atom_Å": 0.33, "wavenumbers_cm-1": "224 267 376 394 544 707 1022 1224 2964", "poses_and_their_eV_above_it_on_the_structures_mesh": [["C to 1 Al and 1 Zr; O to 1 Al and 1 Zr", 0.0], ["C to 1 Al; O to 1 Al", 0.05], ["C to 2 Al and 1 Zr; O to 1 Al and 1 Zr", 0.17], ["C to 1 Al and 1 Zr; O to 2 Al and 1 Zr", 0.28]], "structure_Å": "C1 0.00 0.00 0.92; H2 -0.82 0.27 1.61; O3 0.95 0.99 0.82; Zr(s) -0.02 1.02 -1.34; Al(s) 0.51 -1.71 0.15; Al(s) 2.60 0.53 0.10"}, "run_times": ["a search for a fragment's poses with the learned potential PET-MAD (87 atoms): 266 s on 16 vCPUs (Intel Xeon).", "relaxations with a learned potential, and not DFT (87 atoms): 8 s on one shared H100.", "rev-vdW-DF2 relaxation of a slab, 6 runs (84 to 87 atoms): 34 to 196 s each on 16 vCPUs (AMD EPYC, Intel Xeon).", "rev-vdW-DF2 single point on a slab, with a search for lower electronic states, 4 runs (84 to 87 atoms): 63 to 558 s each on 16 vCPUs (AMD EPYC, Intel Xeon).", "r²SCAN+rVV10 single point on a slab, with a search for lower electronic states, 2 runs (84 to 87 atoms): 99 to 168 s each on 16 vCPUs (AMD EPYC).", "optB88-vdW single point on a slab, with a search for lower electronic states, 2 runs (84 to 87 atoms): 44 to 56 s each on 16 vCPUs (AMD EPYC).", "RPBE single point on a slab, with a search for lower electronic states, 2 runs (84 to 87 atoms): 26 to 31 s each on 16 vCPUs (AMD EPYC).", "rev-vdW-DF2 force constants of an adsorbate by finite differences in the DFT code (87 atoms): 445 s on 16 vCPUs (Intel Xeon)."]}